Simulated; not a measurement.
{"formula": "BaAgO2", "space_group": "P4/mmm", "property": "optical response and colour of a metal", "method": {"name": "r²SCAN", "program": "dft", "known_error": "In our tests on 21 metals, its reflectance near 633 nm missed the measured one by 4 percentage points in the median, but by 19 to 28 in copper, TiN and AuAl₂, and in an earlier test by 38 in VN."}, "notes": ["The spectrum is that of independent particles, without local fields or spin–orbit coupling. The free electrons' damping isn't calculated, but taken as 0.1 eV. The transitions between bands are smeared by 0.1 eV, and their lifetimes, which would smooth peaks and dips, are left out.", "r²SCAN puts the filled d bands of Ag too high, so any transitions from them begin too low, in a true metal by some tenths of an eV.", "The lowest plasmon is taken as the first energy at which ε₁ rises through zero with an ε₂ under 2, or under 5 if that zero is sharp. The strongest peak of energy loss can lie far higher."], "caution": "The crystal's structure or ground state is in some doubt; see the notes after the results.", "structure": {"cell": {"a": 4.272, "c": 3.67}, "sites": [["Ag", "1a", 0, 0, 0], ["Ba", "1d", 0.5, 0.5, 0.5], ["O", "2f", 0, 0.5, 0]], "relaxed_in": "r²SCAN", "starting_structure": "a calculated one from the Materials Project"}, "values": {"unscreened_plasma_energy_of_free_electrons_eV": 4.26, "least_unscreened_plasma_energy_over_polarisations_eV": 0.4, "polarisation_of_plasmon_and_onset": "across c", "lowest_plasmon_eV": 2.36, "interband_onset_eV": 1.45, "width_of_clear_window_above_plasmon_eV": 0.0, "reflectance_percent": {"450 nm": 13, "550 nm": 22, "633 nm": 43, "650 nm": 45}, "permittivity_at_633_nm": {"ε1": 0.08, "ε2": 1.1}, "dip_in_reflectance": {"wavelength_nm": 480, "reflectance_percent": 9}, "interband_ε2": {"0.5 eV": 0.0, "0.75 eV": 0.02, "1 eV": 0.18, "1.25 eV": 0.58, "1.5 eV": 0.73, "2 eV": 0.8, "3 eV": 1.6, "5 eV": 1.9}, "colour_CIELAB": {"L*": 56, "a*": 19, "b*": 26, "C*": 33}, "sunlight_absorbed_by_an_opaque_piece_percent": 55, "daylight_through_a_10_nm_film_percent": 81, "width_of_hyperbolic_range_eV": 1.75, "absorption_of_a_small_sphere_in_water_um2_per_um3": {"400 to 700 nm": 25, "700 to 1350 nm": 16}, "mean_interband_ε2_from_800_to_2500_nm": 0.3}, "ground_state": {"method": "r²SCAN", "program": "dft", "energy_above_hull_meV_per_atom": 0, "magnetic_order": "none"}, "notes_on_the_results": {"notes": ["A reflectance is a flat surface's at normal incidence, and the colour is that of its mirror reflection in daylight. They and ε are means over polarisations. The film is free-standing, and the sunlight is AM1.5G. The sphere is far smaller than the wavelength, and a value for a range is a mean over photon energy. The dip is the lowest clear local minimum from 390 to 750 nm, and its place is only rough.", "The crystal is so anisotropic that the film is calculated from the whole tensor of ε, and not from its mean. The film's value is the daylight that passes through flat grains which are much wider than the wavelength, averaged over all their orientations, for unpolarised light that falls face on. A single crystal 10 nm thick would pass 73 to 90%, depending on its orientation. A film whose grains are far smaller than its thickness would pass 81%, by Bruggeman's effective medium. We haven't tested either model of the grains against a measured film, and grains of a size between them can give a value outside both.", "The free electrons' plasma energy is 4.26 eV (5.2 across c and 0.4 along c). The plasmon is given for light polarised across c, where the crystal conducts best. With the transitions between bands, the lowest plasmon lies at 2.36 eV, where that polarisation's ε₁ rises through zero and ε₂, with the free electrons' part, is 1.4. By axis, the lowest plasmons are: 2.36 eV across c and none under 8 eV (a zero at 0.16 eV is too damped) along c.", "Up to 8 eV, the mean ε₂ of the transitions between bands has a local peak of 2.4 at 4.3 eV. For light polarised across c, the ε₂ of the transitions between bands first reaches 1 at 1.45 eV. It is over 1 at the plasmon, so no clear window, in which it would stay under 1, opens there.", "At 633 nm, by axis, ε is −2.2 + 1.6i across c and 4.6 + 0.05i along c. Depending on the polarisation, it reflects 58% across c and 13% along c, a contrast of 44 points by the unrounded values.", "Between 0.5 and 5 eV, a small sphere of it in water absorbs with its most prominent peak at 1.82 eV, where its cross-section for each volume is 72 μm² per μm³ and ε is −3.3 + 1.8i for the polarisation that absorbs most. The sphere's plasmon needs ε₁ near −3.5 and a small ε₂.", "From 0.3 eV, the lowest energy that is looked at, to 2.05 eV the crystal is hyperbolic: ε₁ is negative for one polarisation and positive for another, and in both larger in size than ε₂. The loss matters least at 0.96 eV, where ε is −24 + 3.2i across c and 4.3 + 0.04i along c. Its upper end is set by the negative ε₁, and just beyond it ε is −1.5 + 1.5i across c.", "The remaining notes are on the crystal's structure and ground state.", "The crystal's relaxation began in space group C2/m with 8 atoms in the primitive cell, and ended within 0.03 Å of the higher symmetry of space group P4/mmm.", "Learned potentials relaxed some other structures of this formula and put them higher, and DFT didn't calculate them, so one may still be lower.", "By the formula's charges, there are holes on its Ag or its anions, which r²SCAN may spread too far. So the real crystal may have moments or a gap, as most other salts with such holes do in our calculations."]}, "run_times": {"this_property": ["r²SCAN single point with independent-particle optics (4 atoms, 800 k-points, 200-point k-mesh for the optics, 47 bands, k·p interpolation between the k-points): 18 s on 4 vCPUs (AMD EPYC)."]}}